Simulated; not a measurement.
{"property": "adsorption energy", "adsorbate": "benzaldehyde", "adsorbate_name": "benzaldehyde", "adsorbate_formula": "C7H6O", "surface": "bare monoclinic WO₃(001)", "series": ["Adsorption of aldehydes and ketones on bare monoclinic WO₃(001), changing the groups on the carbonyl", "Adsorption of substituted benzenes on bare monoclinic WO₃(001), changing the substituent", "Adsorption of benzaldehyde on bare oxides, changing the oxide"], "definition": "The energy of the slab with one adsorbate, less those of the relaxed clean slab and the free adsorbate, so that a negative one means binding. It has no zero-point, thermal or spin–orbit term.", "method": "Plane-wave PAW DFT, with a dipole correction and Gaussian smearing of 0.01 eV, extrapolated to none. r²SCAN+rVV10 relaxed the slabs at a cutoff of 570 eV with a shifted 2×2 mesh. rev-vdW-DF2, RPBE-D3, HSE06-D3 and ωB97M-V are self-consistent single points on those structures, at 510 eV (570 for ωB97M-V). D3 is the dftd3 library's, with zero damping for RPBE and Becke–Johnson damping for HSE06. The free adsorbate is in a box, at Γ, relaxed from a conformer that the learned potential OrbMol chose. The DFT code's cutoffs are the middle of a smooth edge, and its single points have its search for lower electronic states. The slab's runs have no spin, and that with the adsorbate was tested for a magnetic state.", "slab": "The slab was cut from the bulk crystal, with 4 layers of octahedra, of which the lowest 2 are held. Half of the outer W keep their upright O. Its back is bare and relaxed. Its cell has 96 O and 32 W, and one adsorbate on one side, which is 0.92 per nm².", "search": "The learned potential PET-MAD with D3 and another learned potential proposed poses from 240 starts and 64 further moves. DFT took a few steps in 10 trials, and went on to relax 5. The search was for the whole molecule, and didn't look for its reactions, whose products may lie much lower. Starts were put in contact, so a barrier may lie between the gas and a structure here.", "known_errors": "Against 25 measured energies of small molecules on bare MgO, TiO₂ and ZnO, r²SCAN+rVV10 passed our check. It missed them by 0.12 eV on average (20% of their mean), always binding too strongly, and changes between like cases by 0.08 eV (23%). The other methods' errors in the energies were 9% in rev-vdW-DF2, 17% in RPBE-D3, 24% in HSE06-D3 and 19% in ωB97M-V. In 76 adsorptions of molecules on silicon and, less often, its oxide and nitride, mostly weak ones, the mean differences from our values corrected to CCSD(T) were 8% (0.05 eV) for r²SCAN+rVV10, 10% for rev-vdW-DF2, 12% for ωB97M-V, 15% for RPBE-D3 and 17% for HSE06-D3. In 70 random cases, two searches that were at least as thorough as this one differed by over 0.05 eV in five (by up to 1.2 eV, or about 50%), and in a sixth only one of them found a minimum with the molecule whole. So a lower structure is missed in a few per cent or more. In 25 cases, 1.3 to 2 times the area moved the energy by 0.02 eV on average (1%), and 0.19 at most. In 27 cases on nine crystalline faces, a slab half as thick again moved it by 0.01 eV on average (1%) and 0.08 at most, but on rutile TiO₂(110) the thickness moved it by up to 0.3 eV (12%).", "notes": ["The crystal's relaxed lattice is up to 2.5% from the measured one (Acta Cryst. B 25, 1420), and the slab's W planes lie 3 to 4% further apart than in that relaxed crystal."], "adsorption_energy_eV": {"r²SCAN+rVV10": -1.42, "rev-vdW-DF2": -1.2, "RPBE-D3": -0.93, "HSE06-D3": -1.23, "ωB97M-V": -1.38}, "agreement": "The 5 functionals agree on the sign. They span 0.49 eV, or 35% of r²SCAN+rVV10's value.", "log10_of_the_desorption_rate_per_s": {"about": "Only an estimate, which takes the binding energy for the barrier. Its prefactor of 1e16 per second is assumed, and could be off by two or three powers of ten. Each 0.1 eV of error in the energy is about another, and r²SCAN+rVV10 mostly binds too strongly, so the true rate is probably higher, and may lie outside the range. A reaction may come first.", "150 °C": {"r²SCAN+rVV10": -1, "range_over_the_functionals": [-1, 5]}, "300 °C": {"r²SCAN+rVV10": 4, "range_over_the_functionals": [4, 8]}}, "in_r²SCAN+rVV10": {"geometry": {"about": "A bond here is a distance within 0.4 Å of the sum of two covalent radii, or 0.3 Å with H.", "binding": "Its O is bonded to 1 W of the surface.", "bonds_to_the_surface": {"adsorbate O (which had bonds to 1 C) to surface W (which had bonds to 5 O)": {"ang": [2.24], "bond_index_ICOBI": [0.28]}}, "height_of_its_lowest_O_over_the_outermost_O_ang": -0.13, "its_most_changed_bonds_free_and_adsorbed_ang": {"C–C": [[1.473, 1.443], [1.395, 1.401], [1.39, 1.395], [1.387, 1.382]], "C–O": [[1.209, 1.236]], "C–H": [[1.113, 1.097], [1.083, 1.085], [1.085, 1.083], [1.083, 1.084]]}, "largest_move_in_the_slab_but_for_H_ang": {"O": 0.14}, "shortest_distance_to_its_periodic_images_ang": 7.06}, "parts_of_the_energy_eV": {"straining_the_slab": 0.25, "straining_the_adsorbate": 0.06, "joining_the_two_in_those_shapes": -1.73}, "rVV10's_term_within_the_whole_eV": -0.34, "bader_charges_e": {"net_on_the_adsorbate's_atoms": 0.09, "at_its_closest_bonds_before_and_after": {"adsorbate O (which had bonds to 1 C)": [-1.16, -1.2], "surface W (which had bonds to 5 O)": [3.13, 3.18]}}, "dipole_of_the_free_adsorbate_debye": 3.53, "shift_of_the_vacuum_level_on_adsorption_eV": -1.59, "other_relaxed_structures": [{"binding": "No atom of it is within bonding distance of the surface, and it has no ordinary hydrogen bond.", "energy_from_the_same_zero_eV": -0.72}], "structure": {"about": "In Å, from the slab's nearest atom, with z along the outward normal.", "cell_ang": [[10.416, 0.0, 0.0], [-0.042, 10.416, 0.0], [0.0, 0.0, 37.0]], "adsorbate": ["O 0.01 0.41 2.21", "C -0.86 0.17 3.05", "C -0.73 0.55 4.44", "C -1.74 0.16 5.32", "C -1.66 0.51 6.66", "C -0.57 1.26 7.10", "C 0.43 1.66 6.22", "C 0.36 1.31 4.89", "H -1.76 -0.39 2.77", "H -2.58 -0.42 4.95", "H -2.43 0.21 7.36", "H -0.50 1.54 8.15", "H 1.27 2.24 6.58", "H 1.12 1.61 4.18"], "nearest_atoms_of_the_slab": ["W 0.00 0.00 0.00", "O -1.54 -1.05 0.53", "O 2.20 2.62 2.34", "O -2.96 -2.51 2.34", "O 1.40 1.20 0.07", "O -1.23 1.50 0.07", "O 1.08 -1.43 0.51", "O -2.63 2.22 2.30", "W -2.72 -2.49 0.66", "O -4.19 -1.38 0.17", "W 2.48 2.71 0.68", "W -2.61 2.61 0.65", "O -3.89 1.20 0.09"]}}, "orbital_levels_from_the_vacuum_eV": {"about": "A thin slab's edges differ from a thick crystal's, and may be those of either face. An empty level within 1.2 eV of the vacuum is left out.", "r²SCAN+rVV10": {"clean_slab_over_the_whole_zone": {"highest_filled": -8.24, "lowest_empty": -6.9}, "free_adsorbate": {"highest_filled": -6.21, "lowest_empty": -2.72}, "clean_slab_on_the_mesh": {"highest_filled": -8.37, "lowest_empty": -6.31}, "with_the_adsorbate_on_the_mesh": {"highest_filled": -6.78, "lowest_empty": -4.72, "shares_of_those_on_the_adsorbate": [0.0, 0.0]}}, "HSE06": {"clean_slab_over_the_whole_zone": {"highest_filled": -8.99, "lowest_empty": -6.78}, "free_adsorbate": {"highest_filled": -7.16, "lowest_empty": -2.35}, "clean_slab_on_the_mesh": {"highest_filled": -9.12, "lowest_empty": -6.17}, "with_the_adsorbate_on_the_mesh": {"highest_filled": -7.23, "lowest_empty": -4.59, "shares_of_those_on_the_adsorbate": [1.0, 0.0]}}}, "runs_below": "They are those on the slab with its adsorbate, and any that ran out of memory. The references' had like inputs, and are left out with their warnings. The first steps were stopped after six on purpose, which the DFT code can call a failure.", "run_times": ["relaxations with a learned potential, and not DFT (142 atoms): 62 s on one shared H100.", "search for poses with the learned potential PET-MAD-S 1.6.0 and D3 (142 atoms): 2,380 s on 16 vCPUs (AMD EPYC).", "r²SCAN+rVV10 first steps from several poses in the DFT code, 3 runs (142 atoms): 948 to 1,366 s each on 8 vCPUs (AMD EPYC, Intel Xeon).", "r²SCAN+rVV10 relaxation, 5 runs (142 atoms): 547 to 1,230 s each on 8 vCPUs (AMD EPYC, Intel Xeon).", "r²SCAN+rVV10 single point, 3 runs (142 atoms): 851 to 1,260 s each on 16 vCPUs (AMD EPYC, Intel Xeon).", "rev-vdW-DF2 and RPBE single points (142 atoms): 172 s on 8 vCPUs (Intel Xeon).", "HSE06 single point (142 atoms): 953 s on 16 vCPUs (Intel Xeon).", "run in the DFT code that needed more memory: 4,655 s on 16 vCPUs (Intel Xeon).", "ωB97M-V single point (142 atoms): 3,782 s on 32 vCPUs (Intel Xeon)."]}